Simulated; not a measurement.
{"formula": "Zn2SiO4", "space_group": "R-3", "property": "relaxed structure and ground state", "method": {"name": "r²SCAN+D4", "program": "dft", "in_general": "The crystal is relaxed with density functional theory in a plane-wave PAW code, using r²SCAN+D4, with spin. That is r²SCAN, a meta-GGA functional, with the D4 correction for dispersion forces. DFT starts from a learned potential's guess (PET-MAD or PET-OMat) where that lies near the starting structure, and from the starting structure too where the guess goes far. A few collinear magnetic orders are tried wherever a moment survives, and the relaxation keeps the starting symmetry unless such an order lowers it. All this is at 0 K, for perfectly ordered crystals, without zero-point energy, spin–orbit coupling or a Hubbard U. D4 adds an attraction between pairs of atoms, whose strength goes by their elements, their numbers of neighbours and their estimated charges, and a term for triples. For many elements the pairs' strength can change abruptly with the number of neighbours, which put steps of up to 40 meV per atom in the energies of their measured crystals as we scaled the cells. Such steps turned up with Be, Na, Mg, K, Ca, Cr, Mn, Fe, Co, Ni, Rb, Sr, Tc, Ru, Pd, In, Sn, Cs, Ba, Eu, Re, Os, Tl and Pb, though seldom with some of them. Smaller ones, of up to about 7 meV per atom, also turned up with some of the other elements, most often Mo and W."}, "structure": {"cell": {"a": 13.903, "c": 9.271}, "sites": [["Zn", "18f", 0.0179, 0.2096, 0.0844], ["Zn", "18f", 0.0227, 0.2148, 0.4185], ["Si", "18f", 0.016, 0.2117, 0.7503], ["O", "18f", 0.0039, 0.3223, 0.7489], ["O", "18f", 0.0774, 0.2056, 0.8965], ["O", "18f", 0.0827, 0.2083, 0.6066], ["O", "18f", 0.1054, 0.2157, 0.2503]], "relaxed_in": "r²SCAN+D4", "starting_structure": "a measured one from the Crystallography Open Database", "before_relaxation": {"space_group": "R-3", "cell": {"a": 13.948, "c": 9.315}, "sites": [["Zn", "18f", 0.0174, 0.2091, 0.0846], ["Zn", "18f", 0.0231, 0.215, 0.4186], ["Si", "18f", 0.0161, 0.2116, 0.7506], ["O", "18f", 0.0042, 0.322, 0.751], ["O", "18f", 0.0773, 0.2056, 0.8964], ["O", "18f", 0.0836, 0.2092, 0.6074], ["O", "18f", 0.106, 0.2164, 0.2505]]}}, "values": {"volume_Å3_per_atom": 12.32, "density_g_per_cm3": 4.29, "formation_energy_eV_per_atom": -2.293, "band_gap_eV": 3.53, "least_direct_gap_eV": 3.53, "magnetic_order": "none"}, "measured": ["Measured at an unlisted temperature: a = 13.948 Å and c = 9.315 Å (Klaska et al., Acta Crystallographica B, 1978; COD 9007627). The relaxed volume is 1.1% smaller. In the measured cell, the relaxed fractional coordinates put every atom within 0.03 Å of its measured place."], "notes_on_the_results": {"notes": ["Relaxed Zn₂SiO₄: space group R-3, 42 atoms in the primitive cell, 12.32 Å³ per atom, 4.29 g/cm³", "Neighbours: Zn1 and Zn2 have 4 O at 1.93 to 1.97 Å [ZnO₄ tetrahedron, angles 103 to 117°]. Si has 4 O (2 at 1.63 and 2 at 1.64 Å) [SiO₄ tetrahedron]. O1, O2, O3 and O4 have 1 Si at 1.63 to 1.64 Å and 2 Zn at 1.93 to 1.97 Å. The shortest Zn–Si distance is 3.08 Å and Zn–Zn 3.10 Å.", "Formation energy: −2.293 eV per atom, from hcp Zn (space group P6_3/mmc), Si (space group Fd-3m) and O₂ molecules.", "Magnetism: no moments survive from a start with parallel spins.", "Band gap (r²SCAN+D4): 3.53 eV, direct, at Γ."]}, "run_times": {"this_calculation": ["The learned potential PET-MAD, first guess at the structure, which DFT may not use (42 atoms): 16 s on 4 vCPUs (AMD EPYC).", "r²SCAN+D4 single point, 2 runs (42 atoms): 7 s (3×3×3 k-mesh, spin-polarised) and 13 s (100 k-points) on 16 vCPUs (AMD EPYC).", "r²SCAN+D4 relaxation (42 atoms, 3×3×3 k-mesh, 5 steps): 9 s on 16 vCPUs (AMD EPYC).", "r²SCAN+D4 single point with band energies, 2 runs (42 atoms, 3×3×3 k-mesh): 5 s (bands at 3 k-points) and 23 s (bands at 47 k-points) on 16 vCPUs (AMD EPYC).", "Together these used 16 vCPU-minutes."]}}